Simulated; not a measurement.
{"formula": "NaYSe2", "space_group": "R-3m", "property": "dielectric response", "method": {"name": "r²SCAN perturbation theory for the field, and r²SCAN+rVV10 finite displacements for the vibrations, at 0 K", "program": "dft", "known_error": "In our tests against measurements, in r²SCAN, electronic permittivities of main-group and closed-shell compounds were typically 4% too high (65 crystals), and static ones under 20 were 4% off (85, mostly measured at room temperature)."}, "notes": ["The indices and the reflectance, at normal incidence, hold well below the gap and above the vibrations, and the polarisability is by Clausius and Mossotti's relation. A single permittivity is a mean over directions, and the single index and the reflectance follow from the mean electronic permittivity. The principal indices are listed lowest first, and the birefringence is their spread.", "Tensors have x along a and y in the plane of a and b, and a Born tensor is that of the atom at its site's listed position, with a row for each direction of the field.", "The listed frequencies are harmonic, at Γ and transverse, with each degenerate set given once. Stability away from Γ wasn't calculated.", "The remaining notes are on the crystal's structure and ground state.", "The gap in r²SCAN+rVV10 is typically 20 to 30% too narrow, by our tests."], "structure": {"cell": {"a": 4.114, "c": 20.597}, "sites": [["Na", "3a", 0, 0, 0], ["Y", "3b", 0, 0, 0.5], ["Se", "6c", 0, 0, 0.2444]], "relaxed_in": "r²SCAN+rVV10", "starting_structure": "a calculated one from the Materials Project"}, "values": {"static_permittivity": 12.4, "electronic_permittivity": 5.42, "ionic_permittivity": 7.03, "refractive_index": 2.33, "principal_refractive_indices": [2.134, 2.418, 2.418], "birefringence": 0.284, "reflectance_below_the_gap": 0.159, "electronic_polarisability_Å3_per_formula_unit": 14.3, "static_permittivity_tensor": [[14.3, 0, 0], [0, 14.3, 0], [0, 0, 8.7]], "electronic_permittivity_tensor": [[5.85, 0, 0], [0, 5.85, 0], [0, 0, 4.56]], "born_charges_e": [{"site": "Na", "mean": 1.26, "tensor": [[1.08, 0, 0], [0, 1.08, 0], [0, 0, 1.64]]}, {"site": "Y", "mean": 3.43, "tensor": [[4.16, 0, 0], [0, 4.16, 0], [0, 0, 1.95]]}, {"site": "Se", "mean": -2.34, "tensor": [[-2.62, 0, 0], [0, -2.62, 0], [0, 0, -1.8]]}], "infrared_active_frequencies_cm-1": [128, 156, 166, 224], "permittivity_that_each_adds": [0.2, 5.44, 1.32, 0.06], "other_optical_frequencies_cm-1": [132, 168], "highest_polar_longitudinal_frequency_cm-1": 244}, "ground_state": {"method": "r²SCAN+rVV10", "program": "dft", "energy_above_hull_meV_per_atom": 0, "magnetic_order": "none"}, "notes_on_the_results": {"notes": ["Of the 7.03 that the ions add to the mean permittivity, 5.44 comes from the vibration at 156 cm⁻¹ (kinetic energy 40% Se, 36% Y and 23% Na) and 1.32 from that at 166 cm⁻¹ (73% Na and 23% Se). The lowest vibration that adds 0.1 or more is at 128 cm⁻¹ (68% Na and 31% Y), and adds 0.20. The polar vibrations' mean frequency, weighted by what each adds and taken over inverse squares, is 157 cm⁻¹.", "The lowest optical vibration's kinetic energy is 68% Na and 31% Y, and the highest one's 63% Y, 19% Se and 18% Na.", "The structure's symmetry forbids piezoelectricity."]}, "run_times": {"this_property": ["r²SCAN+rVV10 finite-difference Γ-point phonons with their ground state (4 atoms, 108 k-points): 20 s on 4 vCPUs (AMD EPYC).", "r²SCAN DFPT permittivity and Born charges with their ground state (4 atoms, 108 k-points, further k-points of its own for the field's response): 22 s on 4 vCPUs (AMD EPYC).", "Together these used 2.8 vCPU-minutes."]}}